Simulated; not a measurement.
{"formula": "Mn3CrSe6", "space_group": "R3", "property": "Bader charges", "method": {"name": "r²SCAN, with Bader's analysis of the density", "program": "our DFT code", "known_error": "In our tests on over 100 crystals, our DFT code's and VASP's mean charges of an element differed by 0.01 e in the median, and by about 0.3 e at most, in perchlorates, where our DFT code's match a calculation with all the electrons."}, "notes": ["A Bader charge is not an oxidation state: in a salt it's usually smaller, and in an alloy it also counts how the atoms share the space.", "Our own script averages the atoms' charges, and gives any maximum of the density on a bond between two like atoms of a non-metal or metalloid to those atoms.", "Electrons between the atoms, as in an electride, count as an atom's unless the density has a maximum there.", "The remaining notes are on the crystal's structure and ground state.", "Without a U, r²SCAN can turn an insulating sulfide or selenide with moments into a metal, as r²SCAN did GaV₄S₈ in our tests, though most such metals had no gap in HSE06 either.", "r²SCAN can give a metal moments that are too large, or that the real one lacks, and can choose the wrong order."], "caution": "The crystal's structure or ground state is in some doubt; see the notes after the results.", "structure": {"cell": {"a": 6.466, "c": 17.298}, "sites": [["Mn", "3a", 0, 0, 0], ["Mn", "3a", 0, 0, 0.1902], ["Mn", "3a", 0, 0, 0.4973], ["Cr", "3a", 0, 0, 0.6874], ["Se", "9b", 0.0046, 0.6944, 0.5941], ["Se", "9b", 0.0213, 0.3516, 0.7594]], "relaxed_in": "r²SCAN", "starting_structure": "a calculated one from the Alexandria database"}, "values": {"mean_charges_e": {"Mn": 1.19, "Cr": 1.24, "Se": -0.8}, "mean_basin_volumes_Å3": {"Mn": 11.4, "Cr": 11.0, "Se": 27.3}}, "ground_state": {"method": "r²SCAN", "program": "our DFT code", "energy_above_hull_meV_per_atom": 46, "magnetic_order": "ferromagnetic"}, "notes_on_the_results": {"notes": ["The remaining notes are on the crystal's structure and ground state.", "The Mn ions lie on a symmetry axis and, by a rough count from the net moment, may have their d level partly filled, and no run started from a Jahn–Teller distortion that alternates from ion to ion. So r²SCAN could have missed a gap that needs such a distortion, or an order of the orbitals or charges."]}, "run_times": {"this_property": ["Our DFT code, r²SCAN single point with Bader charges (10 atoms, 432 k-points, spin-polarised): 60 s on 16 vCPUs (AMD EPYC)."]}}